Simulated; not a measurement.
{"formula": "K3PaNb2O9", "space_group": "P-3m1", "property": "relaxed structure and formation energy", "method": {"name": "r²SCAN", "program": "dft", "known_error": "On compounds of Pa to Cm in our tests, with or without rVV10, it missed over 50 measured formation enthalpies by 0.07 to 0.08 eV per atom and 147 volumes by 2.2% on average. Its competing phases and elements may have used any of our builds. Put on one zero, their energies agreed within 0.13 meV per atom in nine of ten, but about one magnetic run in fifty ended in another state."}, "notes": ["A learned potential took the relaxation's first steps, and DFT finished it. No distortion of lower symmetry was looked for, except any that an order of spins or orbitals brings, so the crystal may be unstable against one.", "The values with spin–orbit coupling rest on a further run, with no atom moved. All the others leave it out. With Pa to Cm we haven't tested the coupling's effect on the formation energy against measurement, and it can differ much between functionals and between programs.", "The hull is built from a list of measured and predicted phases of these elements, in the same method. Most of those were relaxed by a learned potential and then loosely by DFT, which in a few left the potential's cell as it was.", "In our tests the cohesive energies of 22 transition metals missed by 0.4 eV per atom on average, and a compound carries its elements' errors in proportion.", "In our tests the cohesive energies of Th to Cm missed by up to 1 eV per atom.", "A label such as K1 counts that element's sites, in the structure's order.", "The formation energy is relative to bcc K, tetragonal Pa, bcc Nb and O₂ molecules.", "Our list of phases has no other structure of this formula, so none was compared.", "Few compounds of Pa have been made, so a missing competing phase is likelier than usual.", "Protactinium has no stable isotope, so this crystal is radioactive.", "Where empty 5f levels set the gap, that in r²SCAN can be far narrower than a hybrid functional's, and we haven't tested it against measurement."], "structure": {"cell": {"a": 5.813, "c": 7.146}, "sites": [["K", "1a", 0, 0, 0], ["K", "2d", "1/3", "2/3", 0.3293], ["Pa", "1b", 0, 0, 0.5], ["Nb", "2d", "1/3", "2/3", 0.8439], ["O", "3e", 0.5, 0, 0], ["O", "6i", 0.1743, 0.8257, 0.6789]], "relaxed_in": "r²SCAN", "before_relaxation": {"source": "a calculated one from the Alexandria database", "space_group": "P-3m1", "cell": {"a": 5.885, "c": 7.232}, "sites": [["K", "1a", 0, 0, 0], ["K", "2d", "1/3", "2/3", 0.3286], ["Pa", "1b", 0, 0, 0.5], ["Nb", "2d", "1/3", "2/3", 0.8426], ["O", "3e", 0.5, 0, 0], ["O", "6i", 0.1734, 0.8266, 0.6775]]}}, "values": {"formation_energy_eV_per_atom": -2.956, "energy_above_hull_meV_per_atom": 18, "cohesive_energy_eV_per_atom": 6.11, "band_gap_eV": 2.75, "gap_is_direct": false, "least_direct_gap_eV": 2.92, "density_g_per_cm3": 5.39, "volume_Å3_per_atom": 13.94, "magnetic_order": "none", "formation_energy_with_spin_orbit_eV_per_atom": -2.965, "band_gap_with_spin_orbit_eV": 2.7, "least_direct_gap_with_spin_orbit_eV": 2.76, "dimensions_of_bonding": 3, "is_polar": false, "nearest_neighbours_Å": {"Nb–O": 1.99, "Pa–O": 2.17, "K–O": 2.89}, "neighbours": {"K1": "12 O (6 at 2.89 and 6 at 2.91 Å) [KO₁₂ cuboctahedron]", "K2": "12 O (3 at 2.89, 6 at 2.91 and 3 at 2.97 Å) [KO₁₂ cuboctahedron]", "Pa": "6 O at 2.17 Å [PaO₆ octahedron]", "Nb": "6 O (3 at 1.99 and 3 at 2.02 Å) [NbO₆ octahedron]", "O1": "2 Nb at 2.02 Å (180° apart) and 4 K (2 at 2.89 and 2 at 2.91 Å)", "O2": "1 Nb at 1.99 Å, 1 Pa at 2.17 Å and 4 K (1 at 2.89, 2 at 2.91 and 1 at 2.97 Å)"}, "shortest_distances_of_other_pairs_Å": {"K–Nb": 3.47, "K–Pa": 3.57}, "lowest_mixture_of_other_formulas": [{"formula": "KNbO3", "space_group": "R3m", "share_of_atoms": 0.667, "formation_energy_eV_per_atom": -2.777, "structure_is_from": "the Materials Project"}, {"formula": "KPaO3", "space_group": "Pm-3m", "share_of_atoms": 0.333, "formation_energy_eV_per_atom": -3.368, "structure_is_from": "the Materials Project"}], "energy_above_that_mixture_meV_per_atom": 18}, "notes_on_the_results": {"notes": ["Through its 6 O, Pa shares corners with 6 Nb. Through its 6 O, Nb shares corners with 3 Pa and 3 Nb (Nb–O–Nb 180°). That count leaves out K.", "No moments survive from a start with parallel spins.", "The band gap is indirect, from A to Γ. The least direct gap lies at a point near k = (0.02, 0.09, 0.24). Here k is in the reciprocal axes of the conventional cell."]}, "run_times": {"relaxation_and_ground_state": ["The learned potential PET-MAD, first guess at the structure, which DFT may not use (15 atoms): 13 s on 4 vCPUs (Intel Xeon).", "r²SCAN single point, 3 runs (15 atoms): from 9 s (36 k-points) to 15 s (4×4×4 k-mesh, spin-polarised) on 4 vCPUs (Intel Xeon), summing to 38 s.", "r²SCAN relaxation (15 atoms, 4×4×4 k-mesh, 5 steps): 13 s on 4 vCPUs (Intel Xeon).", "r²SCAN single point with band energies, 4 runs (15 atoms, 4×4×4 k-mesh): from 10 s (bands at 12 k-points) to 15 s (bands at 19 k-points) on 4 vCPUs (Intel Xeon), summing to 51 s.", "r²SCAN+SOC single point with band energies (15 atoms, 36 k-points, bands at 9 k-points): 7 s on 16 vCPUs (Intel Xeon).", "Together these used 9.5 vCPU-minutes."]}}